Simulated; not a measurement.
{"formula": "AlN", "space_group": "R3m", "property": "infrared spectrum", "method": {"name": "r²SCAN, from the harmonic vibrations at Γ and the Born charges", "program": "dft", "known_error": "In our tests of r²SCAN on 200 measured infrared and Raman lines of 41 crystals, half of the frequencies were within 1.6% and nine in ten within 7%, soft ones worst, but no intensity was compared with a measurement."}, "notes": ["By symmetry, the optical modes are 9A1 + 9E, seen in both Raman and infrared spectra.", "Only a few kinds of bond are examined in naming a mode's motion, so it may also stretch others.", "The lines are at their harmonic, transverse frequencies. Stability away from Γ wasn't calculated. Intensities are areas, averaged over directions and for a mole of the formula as it's written. A relative one has the largest as 100. Brackets give the direction of the field that is absorbed. Only the main shares of the kinetic energy are given.", "The remaining notes are on the crystal's structure and ground state.", "The gap in r²SCAN is typically 20 to 30% too narrow, by our tests."], "caution": "The crystal's structure or ground state is in some doubt; see the notes after the results.", "structure": {"cell": {"a": 3.096, "c": 37.681}, "sites": [["Al", "3a", 0, 0, 0], ["Al", "3a", 0, 0, 0.1332], ["Al", "3a", 0, 0, 0.2664], ["Al", "3a", 0, 0, 0.5329], ["Al", "3a", 0, 0, 0.733], ["N", "3a", 0, 0, 0.0828], ["N", "3a", 0, 0, 0.216], ["N", "3a", 0, 0, 0.4828], ["N", "3a", 0, 0, 0.6829], ["N", "3a", 0, 0, 0.9496]], "relaxed_in": "r²SCAN", "starting_structure": "a calculated one from the Open Quantum Materials Database"}, "values": {"infrared_active_lines": 18, "strongest_line_cm-1": 669, "its_intensity_km_per_mol": 1275, "total_intensity_km_per_mol": 2075, "highest_polar_longitudinal_frequency_cm-1": 915, "lines": [{"frequency_cm-1": 144, "symmetry": "E (⊥ c)", "relative_intensity": 0, "raman_active": true, "kinetic_energy": "Al 68%, N 32%"}, {"frequency_cm-1": 148, "symmetry": "E (⊥ c)", "relative_intensity": 0, "raman_active": true, "kinetic_energy": "Al 67%, N 33%"}, {"frequency_cm-1": 230, "symmetry": "E (⊥ c)", "relative_intensity": 0, "raman_active": true, "kinetic_energy": "Al 70%, N 30%"}, {"frequency_cm-1": 232, "symmetry": "E (⊥ c)", "relative_intensity": 0, "raman_active": true, "kinetic_energy": "Al 71%, N 29%"}, {"frequency_cm-1": 298, "symmetry": "A1 (∥ c)", "relative_intensity": 0, "raman_active": true, "kinetic_energy": "Al 68%, N 32%"}, {"frequency_cm-1": 303, "symmetry": "A1 (∥ c)", "relative_intensity": 0, "raman_active": true, "kinetic_energy": "Al 68%, N 32%"}, {"frequency_cm-1": 528, "symmetry": "A1 (∥ c)", "relative_intensity": 0, "raman_active": true, "kinetic_energy": "Al 84%, N 16%"}, {"frequency_cm-1": 532, "symmetry": "A1 (∥ c)", "relative_intensity": 0, "raman_active": true, "kinetic_energy": "Al 85%, N 15%"}, {"frequency_cm-1": 650, "symmetry": "A1 (∥ c)", "relative_intensity": 55, "raman_active": true, "kinetic_energy": "N 65%, Al 35%", "motion": "stretches Al–N"}, {"frequency_cm-1": 656, "symmetry": "E (⊥ c)", "relative_intensity": 0, "raman_active": true, "kinetic_energy": "N 70%, Al 30%", "motion": "stretches Al–N"}, {"frequency_cm-1": 657, "symmetry": "E (⊥ c)", "relative_intensity": 2, "raman_active": true, "kinetic_energy": "N 70%, Al 30%", "motion": "stretches Al–N"}, {"frequency_cm-1": 662, "symmetry": "E (⊥ c)", "relative_intensity": 5, "raman_active": true, "kinetic_energy": "N 68%, Al 32%", "motion": "stretches Al–N"}, {"frequency_cm-1": 667, "symmetry": "E (⊥ c)", "relative_intensity": 0, "raman_active": true, "kinetic_energy": "N 68%, Al 32%", "motion": "stretches Al–N"}, {"frequency_cm-1": 669, "symmetry": "E (⊥ c)", "relative_intensity": 100, "raman_active": true, "kinetic_energy": "N 66%, Al 34%", "motion": "stretches Al–N"}, {"frequency_cm-1": 772, "symmetry": "A1 (∥ c)", "relative_intensity": 0, "raman_active": true, "kinetic_energy": "N 84%, Al 16%", "motion": "stretches Al–N"}, {"frequency_cm-1": 775, "symmetry": "A1 (∥ c)", "relative_intensity": 0, "raman_active": true, "kinetic_energy": "N 85%, Al 15%", "motion": "stretches Al–N"}, {"frequency_cm-1": 866, "symmetry": "A1 (∥ c)", "relative_intensity": 0, "raman_active": true, "kinetic_energy": "N 68%, Al 32%", "motion": "stretches Al–N"}, {"frequency_cm-1": 873, "symmetry": "A1 (∥ c)", "relative_intensity": 0, "raman_active": true, "kinetic_energy": "N 68%, Al 32%", "motion": "stretches Al–N"}]}, "measured": ["Measured on AlN (hexagonal, P63mc): zone-centre LO phonon 890 cm⁻¹ (single crystal, A1, infrared spectroscopy).", "Measured on AlN (wurtzite, P63mc): zone-centre LO phonon 893 cm⁻¹ (A1).", "Measured on AlN (P63mc): zone-centre LO phonon 916 cm⁻¹."], "ground_state": {"method": "r²SCAN", "program": "dft", "energy_above_hull_meV_per_atom": 16, "magnetic_order": "none"}, "notes_on_the_results": {"notes": ["The Born charges, as means over directions and each element's atoms, are 2.56 for Al and −2.56 for N.", "The remaining notes are on the crystal's structure and ground state.", "The crystal lies 16 meV per atom above another structure of this formula, a measured one (COD 9008860) in space group P6_3mc."]}, "run_times": {"this_property": ["r²SCAN DFPT Γ-point phonons, permittivity and Born charges with their ground state (10 atoms, 121 k-points, further k-points of its own for the field's response): 12 s on 16 vCPUs (AMD EPYC)."]}}